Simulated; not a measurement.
{"subject": "A step of wet etching: the Ge–Si bond of GeH(OH)₂–SiH₃, attacked in water by water, helped by NH₃, with 3 further water molecules", "context": "The cluster is a free molecule that stands for one site of SiGe, with no lattice to hold it. The etchant is met in ammonia and the SC-1 clean. Clusters and etchants are crossed systematically, so this needn't be a workable etch, and one step's rate isn't a film's etch rate.", "cluster_smiles": "[OH][GeH:1]([OH])[SiH3:2]", "etchant_smiles": "[OH2:3].N", "numbered_atoms": "1 is the centre, 2 leaves it, and 3 or an atom like it attacks. Protons on N, O, S and halogens are free to move, so the names are of the starting forms.", "total_charge": 0, "method": {"search": "A learned potential (OrbMol-v2), with a correction for the solvent that we fitted to DFT, searched at random for the complexes, intermediates and saddles, with protons passing directly or by way of the other molecules. It kept only paths on which the named etchant breaks the named bond, though a water may bind the centre too, and which leave the cluster's other bonds whole. So an attack by another of the molecules, on another bond or on a capping group may be faster. Most of that search ran on a quicker network that we taught to copy the potential, which then refined the lowest. All structures are closed shells, so no path by way of radicals, or of the solid's own electrons and holes, was searched.", "structures_and_vibrations": "B3LYP-D4 in PySCF, in a C-PCM continuum of water with SMD's radii (but at least 2 Å for metals), then converged the lowest candidates, followed each saddle downhill to both its ends by relaxations in short steps, and gave the vibrations, by differences of its forces. Its basis is def2-SVP on H to F, and def2-TZVP on heavier atoms without the main groups' f functions, with diffuse functions on N, chalcogens and halogens. Every structure, vibration and energy here is from DFT or beyond. ", "energies": "Final energies are single points by PySCF, in the def2-TZVPD basis with density fitting, in SMD's continuum of water at 25 °C, with SMD18's radii for Br and I and at least 2 Å for each metal. Elements past Kr have def2's scalar-relativistic core potentials, and there is no other relativity, no spin–orbit coupling and no counterpoise correction. The second continuum is C-PCM, with 1.2 times the van der Waals radii (1.32 Å for H, and at least 2.4 Å for metals) and no surface tensions. The values in a vacuum are on the same structures. There most ions with two or more negative charges don't bind their last electrons, which only the basis holds in. CCSD(T) is a composite estimate of its basis limit in a vacuum, with ωB97M-V's solvation energy added: Hartree–Fock in quadruple zeta, MP2's correlation extrapolated from triple and quadruple zeta (both by PySCF), and Psi4's DLPNO-CCSD(T) less its local MP2 in triple zeta, with its normal cut-offs, but for a tight one on pairs and looser ones on triples. The bases are jun-cc-pV(n+d)Z for H, B to F and Al to Cl, cc-pwCVnZ for the d block, and aug-cc-pwCVnZ less its highest diffuse shell for the heavier p block, with core potentials from Cu on. The d block's outer cores and the heavier p block's d shells are correlated, and other cores are frozen. On 14 small reactions of ours, the local approximation was 0.014 eV (0.6% of their mean size) from canonical CCSD(T) on average, and at most 0.04 eV (3%), and bound every complex a little too weakly.", "charges_and_bond_orders": "Charges, Wiberg's bond orders (both in intrinsic atomic orbitals) and frontier levels are ωB97M-V's in SMD. Atoms are numbered by their lines in that point's own structure, and angles are in degrees.", "free_energies": "A free energy adds to each method's energy the zero-point and thermal terms of a rigid rotor and harmonic oscillator, with Grimme's free-rotor entropy for soft modes, at 1 mol/L. Each state is the lowest arrangement that was found for it, with no symmetry number or entropy of conformers, so values are for one bond. Changes of conformer and of hydrogen bonds, the moves of protons away from an intermediate's centre or within the reactants' and products' complexes, and a metal's uptake of water are all taken to be fast.", "barriers_and_rates": "The barrier is the largest rise in free energy along the path, from the separate reactants, their complex, or any intermediate that is reached before that rise's top. B3LYP-D4, with estimated thermal terms, judges which minima off the path are so reached. But where such a minimum seemed deep enough to raise the barrier, and its way in lay within about 30 kJ/mol of that top, ωB97M-V at 25 °C settles it for all methods. Every method's barrier is along the path that is lowest by ωB97M-V, which needn't be its own lowest. Rates are Eyring's, with no tunnelling or recrossing. The continuum is that of pure water at 25 °C at every temperature, which is a rough stand-in for a hot or concentrated bath, and its own entropy is counted in the energy. Bringing molecules together costs a gas's entropy here, so a barrier from the separate reactants probably grows too fast with temperature, by roughly 15 kJ/mol in 100 K, and these rates give no reliable activation energy."}, "known_errors": "These calculations missed their check against measurements, in every method. On 31 measured rates of molecules in water, ωB97M-V's barriers are 13 kJ/mol (17%) off on average, which is over a hundredfold in rate. It orders 49 of 53 clearly different pairs of molecules' rates rightly, but its differences are about as far off as the measured ones are large. Against 19 etch rates of Si, Ge and their compounds, each taken as one site's barrier, it's 27 kJ/mol (30%) off, and orders only 16 of 21 clear pairs rightly, so it doesn't predict selectivities. Its 22 activation energies are 30 kJ/mol (51%) too low on average. No molecule tested an oxidation, fluoride's attack on Si, or any bond of Si or Ge but Si–O, and nothing tested HfO₂, ZrO₂, a low-k film or any III–V compound but AlN. For bonds of Ge, ωB97M-V rightly makes SiGe slower than Si in TMAH, but with a barrier 40 kJ/mol (46%) too high. That of Ge in H₂O₂ is 57 (83%) too high, which wrongly makes it slower than Si there, though it really etches far faster. Water's own path also runs in such a bath, so a barrier above water's doesn't mean that this etchant slows the step. In our own tests, three new searches in place of the one, with an earlier and less thorough way of following them up, moved 102 barriers by 4 kJ/mol (6%) on average, 13 of them by over 10, and by at most 26. Converging and vibrating the structures again in a triple-zeta basis on every atom moved 21 smaller cases' barriers by 1.2 kJ/mol (1.4%) on average, and by at most 4. The forces leave out the grid's response. Adding it, on a finer grid, moved 34 structures' free energies by 0.3 kJ/mol on average (0.4% of a typical barrier), and by at most 3.", "separate_reactants": {"about": "The zero of every level is the cluster alone at 1 mol/L, and the etchant together with its waters at 1 mol/L, each in the continuum.", "cluster": {"centre": "Ge2", "centre's_charge": 1.02, "centre's_neighbours": [{"atoms": "Ge2–Si4", "group": "SiH₃, which leaves", "length_ang": 2.389, "bond_order": 0.96, "charge": 0.44}, {"atoms": "Ge2–O1", "group": "OH", "length_ang": 1.821, "bond_order": 0.75, "charge": -0.89, "hydrogen_bonds_accepted": 0, "angle_from_the_leaving_atom": 106}, {"atoms": "Ge2–O3", "group": "OH", "length_ang": 1.821, "bond_order": 0.75, "charge": -0.89, "hydrogen_bonds_accepted": 0, "angle_from_the_leaving_atom": 106}, {"atoms": "Ge2–H6", "group": "H", "length_ang": 1.54, "bond_order": 0.91, "charge": -0.11, "angle_from_the_leaving_atom": 122}], "highest_filled_eV": -10.414, "lowest_empty_eV": 0.973}, "etchant_with_its_waters": {"molecules": "NH₃ + 4 H₂O", "highest_filled_eV": -10.638, "imaginary_modes_counted_as_real_per_cm": ["34i"]}}, "mechanism": "associative: the centre takes a new group, and the bond breaks afterwards", "lowest_path_found": [{"point": "the reactants' complex", "molecules": "GeSiH₆O₂ + NH₃ + 4 H₂O", "free_energy_at_25_C_kJ_per_mol": {"ωB97M-V": 15.8, "PBE0-D3(BJ)": 8.4, "r²SCAN-D4": 6.2, "LC-ωPBE-D3(BJ)": 14.7, "ωB97M-V in C-PCM": 15.1}, "energy_without_thermal_terms_by_ωB97M-V_kJ_per_mol": -47.2, "centre": "Ge2", "centre's_charge": 0.99, "centre's_neighbours": [{"atoms": "Ge2–Si4", "group": "SiH₃, which leaves", "length_ang": 2.395, "bond_order": 0.95, "charge": 0.41}, {"atoms": "Ge2–O1", "group": "OH", "length_ang": 1.81, "bond_order": 0.77, "charge": -0.88, "hydrogen_bonds_accepted": 1, "angle_from_the_leaving_atom": 111}, {"atoms": "Ge2–O3", "group": "OH", "length_ang": 1.824, "bond_order": 0.73, "charge": -0.86, "hydrogen_bonds_accepted": 1, "angle_from_the_leaving_atom": 104}, {"atoms": "Ge2–H11", "group": "H", "length_ang": 1.538, "bond_order": 0.92, "charge": -0.1, "angle_from_the_leaving_atom": 121}]}, {"point": "saddle 1", "what": "Between the two ends of its descents, Ge2–O9 forms and H25 moves from O9 to N6.", "unstable_mode_per_cm": "927i", "that_mode_mostly_changes": ["O9–H25", "N6–H25"], "free_energy_at_25_C_kJ_per_mol": {"ωB97M-V": 49.5, "PBE0-D3(BJ)": 43.2, "r²SCAN-D4": 35.4, "LC-ωPBE-D3(BJ)": 49.2, "ωB97M-V in C-PCM": 45.4}, "energy_without_thermal_terms_by_ωB97M-V_kJ_per_mol": -11.8, "note": "By ωB97M-V, with the thermal terms, it lies under a neighbouring minimum, and so is no barrier from that side.", "centre": "Ge2", "centre's_charge": 1.0, "centre's_neighbours": [{"atoms": "Ge2–Si4", "group": "SiH₃, which leaves", "length_ang": 2.39, "bond_order": 0.94, "charge": 0.4}, {"atoms": "Ge2–O1", "group": "OH", "length_ang": 1.917, "bond_order": 0.57, "charge": -0.89, "hydrogen_bonds_accepted": 1, "angle_from_the_leaving_atom": 95}, {"atoms": "Ge2–O3", "group": "OH", "length_ang": 1.846, "bond_order": 0.68, "charge": -0.85, "hydrogen_bonds_accepted": 1, "angle_from_the_leaving_atom": 120}, {"atoms": "Ge2–O9", "group": "OH", "length_ang": 2.196, "bond_order": 0.32, "charge": -0.84, "hydrogen_bonds_accepted": 1, "angle_from_the_leaving_atom": 83}, {"atoms": "Ge2–H11", "group": "H", "length_ang": 1.539, "bond_order": 0.9, "charge": -0.12, "angle_from_the_leaving_atom": 125}], "other_changing_bonds": [{"atoms": "N6–H25", "length_ang": 1.275, "bond_order": 0.46}, {"atoms": "O9–H25", "length_ang": 1.233, "bond_order": 0.41}]}, {"point": "intermediate 1", "what": "an adduct", "molecules": "GeSiH₇O₃⁻ + NH₄⁺ + 3 H₂O", "free_energy_at_25_C_kJ_per_mol": {"ωB97M-V": 52.6, "PBE0-D3(BJ)": 47.8, "r²SCAN-D4": 39.8, "LC-ωPBE-D3(BJ)": 52.9, "ωB97M-V in C-PCM": 49.8}, "energy_without_thermal_terms_by_ωB97M-V_kJ_per_mol": -21.7, "centre": "Ge2", "centre's_charge": 1.0, "centre's_neighbours": [{"atoms": "Ge2–Si4", "group": "SiH₃, which leaves", "length_ang": 2.397, "bond_order": 0.93, "charge": 0.37}, {"atoms": "Ge2–O1", "group": "OH", "length_ang": 1.979, "bond_order": 0.5, "charge": -0.91, "hydrogen_bonds_accepted": 1, "angle_from_the_leaving_atom": 89}, {"atoms": "Ge2–O3", "group": "OH", "length_ang": 1.859, "bond_order": 0.66, "charge": -0.86, "hydrogen_bonds_accepted": 1, "angle_from_the_leaving_atom": 121}, {"atoms": "Ge2–O9", "group": "OH", "length_ang": 2.022, "bond_order": 0.47, "charge": -0.91, "hydrogen_bonds_accepted": 1, "angle_from_the_leaving_atom": 90}, {"atoms": "Ge2–H11", "group": "H", "length_ang": 1.546, "bond_order": 0.89, "charge": -0.14, "angle_from_the_leaving_atom": 126}]}, {"point": "saddle 2", "what": "Between the two ends of its descents, Ge2–Si4 breaks.", "unstable_mode_per_cm": "96i", "that_mode_mostly_changes": ["Ge2–Si4"], "free_energy_at_25_C_kJ_per_mol": {"ωB97M-V": 119.6, "PBE0-D3(BJ)": 114.0, "r²SCAN-D4": 113.2, "LC-ωPBE-D3(BJ)": 131.9, "ωB97M-V in C-PCM": 116.2}, "energy_without_thermal_terms_by_ωB97M-V_kJ_per_mol": 53.0, "centre": "Ge2", "centre's_charge": 1.44, "centre's_neighbours": [{"atoms": "Ge2–Si4", "group": "SiH₃, which leaves", "length_ang": 3.364, "bond_order": 0.17, "charge": -0.28}, {"atoms": "Ge2–O1", "group": "OH", "length_ang": 1.81, "bond_order": 0.71, "charge": -0.84, "hydrogen_bonds_accepted": 1, "angle_from_the_leaving_atom": 77}, {"atoms": "Ge2–O3", "group": "OH", "length_ang": 1.813, "bond_order": 0.71, "charge": -0.84, "hydrogen_bonds_accepted": 1, "angle_from_the_leaving_atom": 170}, {"atoms": "Ge2–O9", "group": "OH", "length_ang": 1.799, "bond_order": 0.74, "charge": -0.85, "hydrogen_bonds_accepted": 1, "angle_from_the_leaving_atom": 75}, {"atoms": "Ge2–H11", "group": "H", "length_ang": 1.525, "bond_order": 0.87, "charge": -0.09, "angle_from_the_leaving_atom": 81}]}, {"point": "intermediate 2", "what": "an intermediate with the bond broken and a new group on the centre", "molecules": "GeH₄O₃ + SiH₃⁻ + NH₄⁺ + 3 H₂O", "free_energy_at_25_C_kJ_per_mol": {"ωB97M-V": 106.7, "PBE0-D3(BJ)": 99.2, "r²SCAN-D4": 95.8, "LC-ωPBE-D3(BJ)": 117.0, "ωB97M-V in C-PCM": 106.7}, "energy_without_thermal_terms_by_ωB97M-V_kJ_per_mol": 40.4, "centre": "Ge2", "centre's_charge": 1.48, "centre's_neighbours": [{"atoms": "Ge2–Si4", "group": "SiH₃, which leaves", "length_ang": 4.28, "bond_order": 0, "charge": -0.29}, {"atoms": "Ge2–O1", "group": "OH", "length_ang": 1.787, "bond_order": 0.78, "charge": -0.9, "hydrogen_bonds_accepted": 0, "angle_from_the_leaving_atom": 73}, {"atoms": "Ge2–O3", "group": "OH", "length_ang": 1.802, "bond_order": 0.72, "charge": -0.86, "hydrogen_bonds_accepted": 1, "angle_from_the_leaving_atom": 48}, {"atoms": "Ge2–O5", "group": "OH", "length_ang": 1.785, "bond_order": 0.79, "charge": -0.9, "hydrogen_bonds_accepted": 0, "angle_from_the_leaving_atom": 149}, {"atoms": "Ge2–H11", "group": "H", "length_ang": 1.523, "bond_order": 0.9, "charge": -0.1, "angle_from_the_leaving_atom": 98}], "imaginary_modes_counted_as_real_per_cm": ["29i"]}, {"point": "saddle 3", "what": "Between the two ends of its descents, H17 moves from O5 to Si4.", "unstable_mode_per_cm": "1133i", "that_mode_mostly_changes": ["O5–H17", "Si4–H17"], "free_energy_at_25_C_kJ_per_mol": {"ωB97M-V": 117.8, "PBE0-D3(BJ)": 105.6, "r²SCAN-D4": 95.9, "LC-ωPBE-D3(BJ)": 124.3, "ωB97M-V in C-PCM": 119.1}, "energy_without_thermal_terms_by_ωB97M-V_kJ_per_mol": 59.4, "centre": "Ge2", "centre's_charge": 1.47, "centre's_neighbours": [{"atoms": "Ge2–Si4", "group": "SiH₃, which leaves", "length_ang": 4.169, "bond_order": 0, "charge": -0.02}, {"atoms": "Ge2–O1", "group": "OH", "length_ang": 1.826, "bond_order": 0.68, "charge": -0.87, "hydrogen_bonds_accepted": 1, "angle_from_the_leaving_atom": 74}, {"atoms": "Ge2–O3", "group": "OH", "length_ang": 1.787, "bond_order": 0.8, "charge": -0.9, "hydrogen_bonds_accepted": 0, "angle_from_the_leaving_atom": 143}, {"atoms": "Ge2–O5", "group": "OH", "length_ang": 1.765, "bond_order": 0.84, "charge": -0.93, "hydrogen_bonds_accepted": 1, "angle_from_the_leaving_atom": 42}, {"atoms": "Ge2–H11", "group": "H", "length_ang": 1.529, "bond_order": 0.88, "charge": -0.12, "angle_from_the_leaving_atom": 108}], "other_changing_bonds": [{"atoms": "Si4–H17", "length_ang": 1.861, "bond_order": 0.53}, {"atoms": "O5–H17", "length_ang": 1.218, "bond_order": 0.41}]}, {"point": "the products' complex", "molecules": "GeH₄O₃ + SiH₄ + NH₃ + 3 H₂O", "free_energy_at_25_C_kJ_per_mol": {"ωB97M-V": -7.4, "PBE0-D3(BJ)": 2.7, "r²SCAN-D4": -10.8, "LC-ωPBE-D3(BJ)": -1.7, "ωB97M-V in C-PCM": -8.1}, "energy_without_thermal_terms_by_ωB97M-V_kJ_per_mol": -58.7, "centre": "Ge2", "centre's_charge": 1.47, "centre's_neighbours": [{"atoms": "Ge2–Si4", "group": "SiH₄, which leaves", "length_ang": 4.453, "bond_order": 0, "charge": 0.57}, {"atoms": "Ge2–O1", "group": "OH", "length_ang": 1.79, "bond_order": 0.78, "charge": -0.91, "hydrogen_bonds_accepted": 0}, {"atoms": "Ge2–O3", "group": "OH", "length_ang": 1.795, "bond_order": 0.75, "charge": -0.88, "hydrogen_bonds_accepted": 1}, {"atoms": "Ge2–O7", "group": "OH", "length_ang": 1.783, "bond_order": 0.79, "charge": -0.9, "hydrogen_bonds_accepted": 0}, {"atoms": "Ge2–H11", "group": "H", "length_ang": 1.524, "bond_order": 0.9, "charge": -0.1}]}], "barrier": {"at_25_C_kJ_per_mol": {"ωB97M-V": 119.6, "PBE0-D3(BJ)": 114.0, "r²SCAN-D4": 113.2, "LC-ωPBE-D3(BJ)": 131.9, "ωB97M-V in C-PCM": 119.1}, "range_over_the_methods_kJ_per_mol": 18.7, "that_range_as_percent_of_ωB97M-V's_barrier": 16, "by_ωB97M-V_it_runs": "from the separate reactants to saddle 2", "its_parts_by_ωB97M-V_kJ_per_mol": {"energy_in_a_vacuum": 63.5, "the_continuum": -10.5, "zero_point_energy": 10.2, "thermal_enthalpy": -3.0, "minus_T_times_entropy": 59.4}, "the_same_rise_by_the_structures'_B3LYP-D4_kJ_per_mol": 132.5}, "rates": [{"celsius": 25, "barrier_by_ωB97M-V_kJ_per_mol": 119.6, "log10_of_the_rate_per_second_with_1_mol_per_L_of_etchant": {"ωB97M-V": -8.2, "PBE0-D3(BJ)": -7.2, "r²SCAN-D4": -7.0, "LC-ωPBE-D3(BJ)": -10.3, "ωB97M-V in C-PCM": -8.1}, "log10_of_the_dilute_rate_constant_from_the_separate_reactants_by_ωB97M-V_L_per_mol_s": -8.2}, {"celsius": 80, "barrier_by_ωB97M-V_kJ_per_mol": 130.5, "log10_of_the_rate_per_second_with_1_mol_per_L_of_etchant": {"ωB97M-V": -6.4, "PBE0-D3(BJ)": -5.6, "r²SCAN-D4": -5.5, "LC-ωPBE-D3(BJ)": -8.3, "ωB97M-V in C-PCM": -6.5}}], "net_reaction": {"about": "That bond's reaction with the neutral reagent, between separate molecules in the continuum with no explicit water, each at 1 mol/L but for water, which is pure. Against eight measured equilibria, ωB97M-V's net reactions are 28 kJ/mol (109%) too favourable for the four in which HF replaces a borate's OH, and 6 (47%) off on average for the rest.", "smiles": "O + [OH][GeH]([OH])[SiH3] >> [OH][GeH]([OH])[OH] + [SiH4]", "free_energy_at_25_C_kJ_per_mol": {"ωB97M-V": -41.2, "PBE0-D3(BJ)": -27.7, "r²SCAN-D4": -39.7, "LC-ωPBE-D3(BJ)": -33.9, "CCSD(T)": -36.7, "ωB97M-V in C-PCM": -42.2}, "energy_without_thermal_terms_by_ωB97M-V_kJ_per_mol": -25.4}, "other_saddles_or_held_points": {"about": "These are the structures' own B3LYP-D4 energies, with no thermal terms, above the reactants' complex. None is on the paths above.", "list": [{"between": ["the reactants' complex", "an adduct"], "is_a_saddle": true, "energy_kJ_per_mol": 27.6, "changing_bonds_ang": ["Ge–N 3.00"]}]}, "starts_in_the_search": 8920, "series": ["Ge–SiH₃, with H or OH on the centre, in which what changes is the number of OH groups on the centre", "GeH(OH)₂–SiH₃ with each etchant"], "structures_ang": {"the separate cluster": ["O 0.679 1.794 0.522", "Ge 0.283 0.341 -0.503", "O 1.785 -0.688 -0.559", "Si -1.330 -0.910 0.736", "H 1.128 2.487 0.011", "H -0.002 0.835 -1.933", "H 2.411 -0.379 -1.233", "H -2.564 -0.099 0.873", "H -1.626 -2.170 0.012", "H -0.765 -1.211 2.075"], "the reactants' complex": ["O 0.429 1.044 1.271", "Ge -1.062 1.609 0.415", "O -1.931 0.129 -0.201", "Si -0.514 2.844 -1.564", "O -0.392 -1.432 -1.810", "N 2.409 0.538 -0.510", "O 0.218 -1.505 2.293", "O 1.123 -2.812 0.009", "O -2.462 -1.620 1.847", "H 1.184 0.865 0.614", "H -1.925 2.238 1.522", "H -2.216 -0.467 0.538", "H 0.122 1.916 -2.531", "H 0.428 3.936 -1.218", "H -1.752 3.413 -2.153", "H 0.106 -0.830 -2.384", "H -0.958 -0.839 -1.249", "H 2.023 0.106 -1.353", "H 3.090 -0.122 -0.127", "H 2.935 1.361 -0.814", "H 0.306 -0.565 2.001", "H 0.574 -2.017 1.528", "H 0.633 -2.307 -0.688", "H 2.058 -2.613 -0.147", "H -1.502 -1.637 2.107", "H -2.925 -1.233 2.605"], "saddle 1": ["O 0.073 1.317 2.591", "Ge 0.118 1.682 0.710", "O -1.543 0.912 0.469", "Si 2.101 0.420 0.278", "O 0.180 -1.269 3.291", "N -0.345 -0.025 -2.921", "O -1.365 -1.764 1.026", "O -0.258 -2.558 -1.331", "O 0.129 1.963 -1.469", "H -0.639 1.797 3.041", "H 0.042 3.217 0.794", "H -1.808 1.008 -0.459", "H 1.876 -0.519 -0.846", "H 3.187 1.362 -0.101", "H 2.537 -0.347 1.472", "H 0.162 -0.294 3.073", "H 1.112 -1.522 3.215", "H -0.338 -0.901 -2.371", "H 0.362 -0.111 -3.656", "H -1.256 0.052 -3.380", "H -0.785 -1.740 1.822", "H -1.494 -0.806 0.815", "H -0.845 -3.244 -1.682", "H -0.643 -2.322 -0.446", "H -0.120 0.996 -2.191", "H -0.442 2.696 -1.745"], "intermediate 1": ["O 0.078 1.215 2.463", "Ge 0.053 1.695 0.543", "O -1.630 0.916 0.415", "Si 2.037 0.390 0.218", "O -0.014 -1.305 3.267", "N -0.376 -0.129 -2.932", "O -1.498 -1.752 0.960", "O -0.105 -2.406 -1.264", "O -0.011 2.068 -1.444", "H -0.538 1.763 2.971", "H 0.001 3.208 0.852", "H -1.942 1.012 -0.498", "H 2.015 -0.845 1.041", "H 2.229 0.007 -1.204", "H 3.216 1.197 0.637", "H 0.050 -0.339 2.990", "H 0.894 -1.638 3.222", "H -1.309 -0.147 -3.356", "H -0.262 -0.967 -2.314", "H 0.323 -0.166 -3.680", "H -0.958 -1.746 1.785", "H -1.608 -0.787 0.760", "H 0.814 -2.590 -1.022", "H -0.569 -2.211 -0.404", "H -0.252 0.777 -2.360", "H -0.635 2.781 -1.647"], "saddle 2": ["O -1.740 -0.184 0.336", "Ge -1.356 1.111 -0.869", "O -0.792 2.435 0.235", "Si -1.872 -1.587 -2.810", "O 2.549 0.661 -0.238", "N 0.309 -0.741 2.207", "O 2.425 -1.900 0.694", "O 1.277 1.923 1.929", "O 0.212 0.857 -1.715", "H -2.045 -0.988 -0.123", "H -2.558 1.608 -1.664", "H -1.529 2.923 0.634", "H -1.217 -2.828 -3.403", "H -2.657 -2.302 -1.705", "H -3.018 -1.452 -3.803", "H 1.750 0.722 -0.811", "H 2.282 1.152 0.569", "H 0.011 -1.186 3.079", "H 1.043 -1.314 1.733", "H -0.501 -0.622 1.560", "H 2.127 -2.478 -0.024", "H 2.536 -1.005 0.277", "H 0.513 2.209 1.366", "H 1.527 2.693 2.461", "H 0.023 0.092 -2.308", "H 0.700 0.202 2.392"], "intermediate 2": ["O -2.102 -1.146 -0.033", "Ge -0.766 -2.090 0.686", "O 0.474 -0.955 1.336", "Si -1.104 1.545 2.919", "O 0.089 -3.054 -0.549", "N 0.342 2.011 -0.290", "O 2.381 -0.025 -0.332", "O 1.119 -1.251 -2.389", "O -1.065 0.351 -2.104", "H -1.796 -0.582 -0.786", "H -1.344 -3.028 1.738", "H 1.277 1.567 -0.345", "H -1.969 0.582 3.725", "H -0.521 2.327 4.089", "H -2.206 2.531 2.543", "H 3.289 -0.173 -0.030", "H 0.472 -2.488 -1.261", "H 0.058 -0.145 1.763", "H -0.269 1.561 -1.006", "H -0.048 1.825 0.667", "H 1.786 -0.439 0.347", "H -0.310 -0.220 -2.389", "H 1.744 -0.805 -1.765", "H 1.629 -1.479 -3.181", "H -1.570 0.560 -2.904", "H 0.409 3.021 -0.452"], "saddle 3": ["O 0.525 1.068 2.047", "Ge -0.099 -0.630 2.293", "O 1.387 -1.618 2.196", "Si -2.981 1.306 -0.015", "O -1.213 -1.010 0.978", "N 1.864 1.178 -0.451", "O 2.364 -1.644 -0.396", "O -0.169 -1.735 -1.342", "O -0.141 0.793 -2.435", "H -0.184 1.730 2.112", "H -0.666 -0.783 3.706", "H 2.550 1.928 -0.579", "H -2.563 1.891 -1.354", "H -4.458 1.102 -0.268", "H -3.007 2.568 0.821", "H 3.000 -2.311 -0.697", "H -1.930 -0.092 0.618", "H 1.772 -1.652 1.287", "H 1.389 1.267 0.475", "H 1.147 1.200 -1.211", "H 1.511 -1.835 -0.862", "H -0.971 1.205 -2.139", "H -0.595 -1.521 -0.455", "H -0.640 -2.505 -1.693", "H -0.223 -0.150 -2.151", "H 2.328 0.251 -0.482"], "the products' complex": ["O 0.956 -0.159 -1.391", "Ge 1.682 -0.338 0.235", "O 1.318 1.145 1.180", "Si -0.697 -3.781 -1.287", "O -1.698 -1.312 1.756", "N 1.880 3.397 -0.181", "O 0.955 -1.688 1.145", "O -1.353 1.381 1.423", "O -1.594 0.892 -1.270", "H 0.039 0.216 -1.366", "H 3.168 -0.628 0.059", "H 1.560 1.996 0.666", "H -0.588 -4.448 0.033", "H -1.393 -4.690 -2.234", "H 0.656 -3.479 -1.811", "H -2.246 -1.614 1.015", "H -1.709 -0.327 1.694", "H 2.113 4.194 0.416", "H 2.660 3.281 -0.833", "H 1.070 3.675 -0.740", "H -0.009 -1.566 1.341", "H -1.479 -2.529 -1.152", "H -1.639 2.112 1.990", "H -0.357 1.376 1.433", "H -1.674 1.704 -1.793", "H -1.621 1.187 -0.330"]}, "run_times": ["search by a learned potential (OrbMol-v2) plus a model of solvation (26 atoms): 702 s on 32 vCPUs (AMD EPYC).", "convergence of saddles, with the descents to their ends, by B3LYP-D4 in C-PCM water, in PySCF, 5 runs (26 atoms): 115 to 1,004 s each on 8 vCPUs (AMD EPYC, Intel Xeon).", "relaxation of the lowest candidates by B3LYP-D4 in C-PCM water, in PySCF, 4 runs (26 atoms): 336 to 692 s each on 8 vCPUs (AMD EPYC, Intel Xeon).", "vibrations by B3LYP-D4 in C-PCM water, in PySCF, 7 runs (26 atoms): 715 to 1,126 s each on 16 vCPUs (AMD EPYC, Intel Xeon).", "search by a learned potential (OrbMol-v2) plus a model of solvation, 4 runs (3 to 10 atoms): 10 to 291 s each on 4 vCPUs (AMD EPYC).", "relaxation of the lowest candidates by B3LYP-D4 in C-PCM water, in PySCF, 5 runs (3 to 16 atoms): 15 to 155 s each on 4 vCPUs (AMD EPYC).", "vibrations by B3LYP-D4 in C-PCM water, in PySCF, 5 runs (3 to 16 atoms): 7 to 267 s each on 4 vCPUs (AMD EPYC, Intel Xeon).", "search by a learned potential (OrbMol-v2) plus a model of solvation (16 atoms): 433 s on 16 vCPUs (AMD EPYC).", "def2-TZVPD single points in PySCF, in four functionals in SMD water, and in ωB97M-V also in C-PCM and a vacuum, 12 runs (3 to 26 atoms): 18 to 1,228 s each on 4 vCPUs (AMD EPYC, Intel Xeon)."]}